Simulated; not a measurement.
{"formula": "TiCu4ZnAl2", "space_group": "I4_1/amd", "property": "Bader charges", "method": {"name": "r²SCAN, with Bader's analysis of the density", "program": "our DFT code", "known_error": "In our tests on over 100 crystals, our DFT code's and VASP's mean charges of an element differed by 0.01 e in the median, and by about 0.3 e at most, in perchlorates, where our DFT code's match a calculation with all the electrons."}, "notes": ["A Bader charge is not an oxidation state: in a salt it's usually smaller, and in an alloy it also counts how the atoms share the space.", "Our own script averages the atoms' charges, and gives any maximum of the density on a bond between two like atoms of a non-metal or metalloid to those atoms.", "Electrons between the atoms, as in an electride, count as an atom's unless the density has a maximum there."], "structure": {"origin_choice": 2, "cell": {"a": 5.861, "c": 12.237}, "sites": [["Ti", "4a", 0, 0.75, 0.125], ["Cu", "16f", 0.2525, 0, 0], ["Zn", "4b", 0, 0.25, 0.375], ["Al", "8e", 0, 0.25, 0.1228]], "relaxed_in": "r²SCAN", "starting_structure": "a calculated one from the Open Quantum Materials Database"}, "values": {"mean_charges_e": {"Ti": 1.32, "Cu": -1.04, "Zn": 0.24, "Al": 1.29}, "mean_basin_volumes_Å3": {"Ti": 10.0, "Cu": 16.2, "Zn": 12.4, "Al": 8.9}}, "ground_state": {"method": "r²SCAN", "program": "our DFT code", "energy_above_hull_meV_per_atom": 65, "magnetic_order": "none"}, "run_times": {"this_property": ["Our DFT code, r²SCAN single point with Bader charges (16 atoms, 400 k-points): 71 s on 4 vCPUs (Intel Xeon)."]}}